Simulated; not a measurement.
{"formula": "Ba2Au3Zn4Bi", "space_group": "P-4m2", "property": "Mössbauer parameters", "of": {"nucleus": "197Au"}, "method": {"name": "r²SCAN", "program": "dft", "known_error": "Those of linear gold(I) were 11 to 38% too small, and those of square-planar gold(III) up to 1.9 mm/s off, most of all where the measured one is near zero."}, "notes": ["Spin–orbit coupling is left out, which can move the gradients at and beside Au and Bi. In our tests it moved some heavy elements' by next to nothing, and Bi's in Bi₂Se₃ by over half.", "The line was fitted to shifts from −1.47 to +2.45 mm/s, so one outside that range may be further off."], "structure": {"cell": {"a": 4.748, "c": 10.572}, "sites": [["Ba", "2g", 0, 0.5, 0.2588], ["Au", "1a", 0, 0, 0], ["Au", "2g", 0, 0.5, 0.6097], ["Zn", "1c", 0.5, 0.5, 0.5], ["Zn", "1d", 0, 0, 0.5], ["Zn", "2g", 0, 0.5, 0.8548], ["Bi", "1b", 0.5, 0.5, 0]], "relaxed_in": "r²SCAN", "starting_structure": "a calculated one from the Alexandria database"}, "values": {"sites": {"Au1": {"isomer_shift_mm_per_s": null, "quadrupole_splitting_mm_per_s": 0.92, "Vzz_1e21_V_per_m2": 8.65, "asymmetry": 0, "Vzz_axis": "along c"}, "Au2": {"isomer_shift_mm_per_s": null, "quadrupole_splitting_mm_per_s": -1.56, "Vzz_1e21_V_per_m2": -14.7, "asymmetry": 0.1, "Vzz_axis": "along c (towards a neighbouring Zn)"}}}, "ground_state": {"method": "r²SCAN", "program": "dft", "energy_above_hull_meV_per_atom": 99, "magnetic_order": "none"}, "notes_on_the_results": {"notes": ["The parameters are for atoms at rest. Velocities are for the γ ray of 77.3 keV. The splitting has the sign of eQVzz, for the ground level's tabulated quadrupole moment Q of +547 mb (Stone, IAEA, INDC(NDS)-0833, 2021). A site's number counts its element's sites in the structure's order.", "At Au1 the isomer shift comes out as +4.10 mm/s.", "At Au2 the isomer shift comes out as +4.75 mm/s.", "By Löwdin's projections in the DFT code, Au1's d orbitals hold 9.77 electrons, and dxy + dx²−y² − (dxz + dyz)/2 − dz² is +0.01, with z along the axis of Vzz; Au2's d orbitals hold 9.75 electrons, and dxy + dx²−y² − (dxz + dyz)/2 − dz² is 0.00, with z along the axis of Vzz. These counts move charge from anions to cations, so they compare only between sites with like neighbours, and to about 0.03 electron. A positive imbalance makes Vzz more positive, but uneven p orbitals, which aren't counted, often outweigh it.", "The isomer shift is against a source in Pt, from the density at the nucleus by a straight line that is fitted to the measured shifts of 12 sites. It misses those by nearly a fifth of their range, so the shift isn't given as a value."]}, "run_times": {"this_property": ["r²SCAN single point with electric field gradients (10 atoms, 1,620 k-points): 2.0 min on 4 vCPUs (Intel Xeon).", "r²SCAN single point with electric field gradients on a coarser k-mesh as a check (10 atoms, 768 k-points): 44 s on 4 vCPUs (Intel Xeon).", "r²SCAN single point (10 atoms, 384 k-points): 56 s on 4 vCPUs (Intel Xeon).", "Together these used 15 vCPU-minutes."]}}